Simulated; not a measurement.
{"formula": "MgPd6Ag3", "space_group": "P2_1/m", "property": "orbital make-up of the electronic states", "method": {"name": "r²SCAN, with Löwdin's projections of the states", "program": "our DFT code", "known_error": "In our tests on 61 crystals, our DFT code and VASP agreed within 0.05 eV on a centre and 1 point on a share nine times in ten, but another choice of orbitals often changes a share by 10 to 60% of itself, and typically moves a centre by 0.1 eV, or by 0.3 for an early metal's d and 0.7 for a metal's p."}, "notes": ["Our DFT code projects the states on free atoms' orbitals, made orthogonal by Löwdin's method, and our own script averages over energy, so counts and shares are approximate.", "A shell's centre is the mean energy of the middle 80% of its filled states, over all its element's atoms, and its marks are the means around their 10% and 90% points. Its count includes its share of the bonds, so a formally empty shell has one too.", "Energies are from the Fermi level, and states are counted down to −12 eV. A shell may have gaps between its marks, so its centre is a mean and needn't be a level. Weight in a distant band can pull a mark far out, and the centre too.", "Densities of states are of both spins, and are converged to about 5%, except beside narrow peaks and in dips. Those at the Fermi level are averaged over about 0.1 eV, so beside a steep edge they take in its tail.", "The rest of the states lies in shells that aren't named, such as most elements' outer s, or in no orbital, as between the atoms. Most metals' empty p shells aren't projected on, so their neighbours' counts and shares take in part of that weight."], "structure": {"cell": {"a": 8.833, "b": 3.994, "c": 8.899, "beta": 90.67}, "sites": [["Mg", "2e", 0.0579, 0.25, 0.386], ["Pd", "2e", 0.1384, 0.25, 0.6908], ["Pd", "2e", 0.349, 0.25, 0.2978], ["Pd", "2e", 0.5496, 0.25, 0.9], ["Pd", "2e", 0.7619, 0.25, 0.5049], ["Pd", "2e", 0.848, 0.25, 0.8034], ["Pd", "2e", 0.9534, 0.25, 0.1013], ["Ag", "2e", 0.2491, 0.25, 0.9978], ["Ag", "2e", 0.4468, 0.25, 0.5978], ["Ag", "2e", 0.6544, 0.25, 0.2035]], "relaxed_in": "r²SCAN", "starting_structure": "a calculated one from the Alexandria database"}, "values": {"filled_shells": {"Pd 4d": {"electrons_per_atom": 9.5, "centre_eV": -2.24, "lower_mark_eV": -4.3, "upper_mark_eV": -0.7}, "Ag 4d": {"electrons_per_atom": 9.8, "centre_eV": -4.33, "lower_mark_eV": -5.5, "upper_mark_eV": -2.2}}, "states_at_the_fermi_level_per_eV_per_atom": 0.49, "mean_states_per_eV_per_atom_in_ranges_from_the_fermi_level": {"−1.5 to 0 eV": 1.47, "−0.3 to 0 eV": 0.68, "0 to 0.3 eV": 0.41, "0 to 1.5 eV": 0.29}, "shares_at_the_fermi_level_percent": {"Pd 4d": 71, "Ag 4d": 4, "the rest": 25}, "states_at_the_fermi_level_per_eV_per_atom_of_its_element": {"Pd 4d": 0.58, "Ag 4d": 0.066}}, "ground_state": {"method": "r²SCAN", "program": "our DFT code", "energy_above_hull_meV_per_atom": 21, "magnetic_order": "none"}, "notes_on_the_results": {"notes": ["Within 1.5 eV of the Fermi level the density of states, per eV and atom and averaged over about 0.1 eV, is highest (2.11) at −1.10 eV. Within 1.5 eV of the Fermi level it is lowest (0.22) at +1.40 eV."]}, "run_times": {"this_property": ["Our DFT code, r²SCAN single point with density of states (20 atoms, 144 k-points, 1,088-point k-mesh for the density of states): 2.5 min on 16 vCPUs (Intel Xeon)."]}}